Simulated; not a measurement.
{"formula": "Sc3RuPd2Ge3", "space_group": "Amm2", "property": "Bader charges", "method": {"name": "r²SCAN, with Bader's analysis of the density", "program": "our DFT code", "known_error": "In our tests on over 100 crystals, our DFT code's and VASP's mean charges of an element differed by 0.01 e in the median, and by about 0.3 e at most, in perchlorates, where our DFT code's match a calculation with all the electrons."}, "notes": ["Sites are numbered by element in the order of the structure's list, and are given only where an element's atoms differ by 0.05 e or more.", "A Bader charge is not an oxidation state: in a salt it's usually smaller, and in an alloy it also counts how the atoms share the space.", "Our own script averages the atoms' charges, and gives any maximum of the density on a bond between two like atoms of a non-metal or metalloid to those atoms.", "Electrons between the atoms, as in an electride, count as an atom's unless the density has a maximum there."], "structure": {"cell": {"a": 3.861, "b": 11.646, "c": 6.735}, "sites": [["Sc", "2a", 0, 0, 0], ["Sc", "4d", 0, 0.2084, 0.3646], ["Ru", "2b", 0.5, 0, 0.3327], ["Pd", "4e", 0.5, 0.124, 0.6997], ["Ge", "2a", 0, 0, 0.5666], ["Ge", "4e", 0.5, 0.1647, 0.0772]], "relaxed_in": "r²SCAN", "starting_structure": "a calculated one from the Open Quantum Materials Database"}, "values": {"mean_charges_e": {"Sc": 1.6, "Ru": -0.77, "Pd": -0.82, "Ge": -0.79}, "charges_of_unlike_sites_e": {"Ge1": -0.22, "Ge2": -1.08}, "mean_basin_volumes_Å3": {"Sc": 10.9, "Ru": 20.1, "Pd": 20.1, "Ge": 19.5}}, "ground_state": {"method": "r²SCAN", "program": "our DFT code", "energy_above_hull_meV_per_atom": 9, "magnetic_order": "none"}, "run_times": {"this_property": ["Our DFT code, r²SCAN single point with Bader charges (9 atoms, 540 k-points): 43 s on 4 vCPUs (AMD EPYC)."]}}